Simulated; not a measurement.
{"formula": "RbBrF6", "space_group": "R-3", "property": "band gap", "method": {"name": "HSE06, without phonons or spin–orbit coupling, but for the values that name the coupling", "program": "dft"}, "notes": ["HSE06's band edges were sought on its k-mesh, at points where the ground state's bands lie at or near their edges, and where its own levels pointed to a narrower gap. So a place that symmetry doesn't fix is usually taken from those bands, and is only rough.", "The change that spin–orbit coupling makes to the gap is from HSE06 made self-consistent with it.", "Coordinates of k are in the reciprocal axes of the conventional cell."], "values": {"band_gap_eV": 5.22, "gap_type": "indirect", "valence_top_at": "near k = (0.01, 0, 0.87)", "conduction_bottom_at": "zone-boundary point k = (0.5, 0, 0.5)", "least_direct_gap_eV": 5.26, "least_direct_gap_at": "zone-boundary point k = (0.5, 0, 0.5)", "band_gap_with_spin_orbit_eV": 5.01, "gap_type_with_spin_orbit": "indirect, but nearly direct", "least_direct_gap_with_spin_orbit_eV": 5.04}, "structure": {"cell": {"a": 7.639, "c": 7.58}, "sites": [["Rb", "3a", 0, 0, 0], ["Br", "3b", 0, 0, 0.5], ["F", "18f", 0.0597, 0.2216, 0.6466]], "relaxed_in": "r²SCAN", "starting_structure": "a calculated one from the Alexandria database"}, "ground_state": {"method": "r²SCAN", "program": "dft", "energy_above_hull_meV_per_atom": 0, "band_gap_eV": 4.29, "magnetic_order": "none"}, "notes_on_the_results": {"on_the_method": {"known_error": "In our tests on ten ionic halides to which it gave 4 to 6 eV, HSE06 was 1.1 to 2.6 eV narrower than the measured band gap."}}, "run_times": {"this_property": ["HSE06 single point with band energies (8 atoms, 54 k-points, bands at 3 k-points): 9 s on 16 vCPUs (Intel Xeon).", "r²SCAN+SOC single point with band energies (8 atoms, 54 k-points, with a search for the band edges over many further k-points): 6 s on 16 vCPUs (Intel Xeon).", "HSE06+SOC single point with band energies (8 atoms, 54 k-points, bands at 3 k-points): 74 s on 16 vCPUs (Intel Xeon).", "Together these used 24 vCPU-minutes."]}}